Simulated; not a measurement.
{"formula": "AgMn(SeO4)2", "space_group": "C2/m", "property": "magnetic ground state among collinear orders", "method": {"name": "r²SCAN", "program": "dft", "known_error": "On insulators without a U in our tests, it told rightly whether a magnet has a net moment or is an antiferromagnet in 124 of 135, missed measured ordered moments by 0.4 μB on average, and gave an order to 9 of 22 that really have none. Its competing phases and elements may have used one too. Put on one zero, their energies agreed within 0.13 meV per atom in nine of ten, but about one magnetic run in fifty ended in another state."}, "notes": ["The moments are spins alone, and a site's is that within a sphere whose radius is about 0.4 of its atom's shortest bond."], "caution": "Some of these results are doubtful; see the notes after them.", "structure": {"cell": {"a": 7.993, "b": 5.551, "c": 7.284, "beta": 93.92}, "sites": [["Ag", "2a", 0, 0, 0], ["Mn", "2c", 0, 0, 0.5], ["Se", "4i", 0.3682, 0, 0.7259], ["O", "4i", 0.2342, 0, 0.5383], ["O", "4i", 0.2853, 0, 0.9217], ["O", "8j", 0.0136, 0.2566, 0.2935]], "relaxed_in": "r²SCAN", "starting_structure": "a calculated one, made by putting other elements into a structure from the Materials Project or the Crystallography Open Database and relaxing it with the learned potential PET-OMat"}, "values": {"magnetic_order": "antiferromagnetic", "kind_of_order_is_decided_in_this_method": true, "net_moment_μB_per_formula_unit": 0.0, "site_moments_μB": {"Mn": [3.26, -3.26]}, "list_of_orders": [{"order": "the ground state's order (spins opposed in half of the Mn–Mn pairs at 4.87 Å and all at 7.28 Å)", "energy_meV_per_magnetic_atom": -10.3}, {"order": "spins opposed in half of the Mn–Mn pairs at 4.87 Å and none at 7.28 Å", "energy_meV_per_magnetic_atom": -10.2}, {"order": "spins opposed in all of the Mn–Mn pairs at 4.87 Å and none at 7.28 Å", "energy_meV_per_magnetic_atom": -0.2}, {"order": "spins opposed in all of the Mn–Mn pairs at 4.87 Å and all at 7.28 Å", "energy_meV_per_magnetic_atom": -0.2}, {"order": "parallel spins", "energy_meV_per_magnetic_atom": 0}]}, "ground_state": {"method": "r²SCAN", "program": "dft", "energy_above_hull_meV_per_atom": 67}, "notes_on_the_results": {"notes": ["By their coarse meshes of k-points, the list's energies can be several meV off.", "Spins are opposed in half of the Mn–Mn pairs at 4.87 Å and in all at 5.55 Å. The spins form alternating (1 1 −1) layers, 3.9 Å apart.", "This is the lowest state found from six collinear starts. The list's distances and energies, per Mn, are from rougher runs with fewer k-points, on the structure relaxed from parallel spins. With the full k-points, and relaxed only where that promised a gain, this state lies 10.3 meV per Mn below parallel spins. Relaxing this order promised next to no gain, so its structure is the one to which the parallel start relaxed. The list leaves out further states, from −0.1 up.", "Without a U, the gap in r²SCAN of a compound with moments on an open d shell can be several times too narrow."]}}